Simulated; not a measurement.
{"formula": "TaCrAl", "space_group": "Amm2", "property": "electric field gradients and quadrupole couplings", "method": {"name": "r²SCAN", "program": "dft", "known_error": "In our tests on 74 crystals, none a known magnet or with a U, 83 quadrupole couplings lay typically 10% from the measured ones, but small ones can be far off, and in four salts with nearly degenerate d orbitals Fe's Mössbauer splittings were mostly 1.6 to 3 times too large."}, "notes": ["The gradients are for atoms at rest. Vzz is the tensor's principal value of largest size. A coupling is the size of eQVzz/h, for the isotope's tabulated quadrupole moment Q (Stone, IAEA, INDC(NDS)-0833, 2021). A site's number counts its element's sites in the structure's order.", "Spin–orbit coupling is left out, which can move the gradients at and beside Ta. In our tests it moved some heavy elements' by next to nothing, and Bi's in Bi₂Se₃ by over half.", "The remaining notes are on the crystal's structure and ground state.", "r²SCAN puts the magnetic metals Cr, Fe and Co too low in energy beside many of their compounds, so one that has been made can seem unstable, most of all where that element is among its competing phases.", "r²SCAN can give a metal moments that are too large, or that the real one lacks, and can choose the wrong order."], "values": {"sites": {"Ta1": {"Vzz_1e21_V_per_m2": -6.74, "asymmetry": 0.7, "isotope": "181Ta", "quadrupole_coupling_size_MHz": 516, "highest_NQR_line_MHz": 105}, "Ta2": {"Vzz_1e21_V_per_m2": 12.1, "asymmetry": 0.33, "isotope": "181Ta", "quadrupole_coupling_size_MHz": 930, "highest_NQR_line_MHz": 197}, "Cr1": {"Vzz_1e21_V_per_m2": 3.55, "asymmetry": 0.43, "isotope": "53Cr", "quadrupole_coupling_size_MHz": 12.9, "highest_NQR_line_MHz": 6.64}, "Cr2": {"Vzz_1e21_V_per_m2": 1.81, "asymmetry": 0.25, "isotope": "53Cr", "quadrupole_coupling_size_MHz": 6.56, "highest_NQR_line_MHz": 3.31}, "Cr3": {"Vzz_1e21_V_per_m2": 3.03, "asymmetry": 0.52, "isotope": "53Cr", "quadrupole_coupling_size_MHz": 11.0, "highest_NQR_line_MHz": 5.74}, "Al1": {"Vzz_1e21_V_per_m2": -1.44, "asymmetry": 0.03, "Vzz_axis": "towards a neighbouring Cr", "isotope": "27Al", "quadrupole_coupling_size_MHz": 5.11, "highest_NQR_line_MHz": 1.53}, "Al2": {"Vzz_1e21_V_per_m2": -2.13, "asymmetry": 0.13, "Vzz_axis": "towards a neighbouring Cr", "isotope": "27Al", "quadrupole_coupling_size_MHz": 7.56, "highest_NQR_line_MHz": 2.26}}}, "structure": {"cell": {"a": 8.261, "b": 4.987, "c": 8.587}, "sites": [["Ta", "4c", 0.1817, 0, 0], ["Ta", "4c", 0.3045, 0, 0.3313], ["Cr", "2a", 0, 0, 0.4955], ["Cr", "2b", 0.5, 0, 0.8334], ["Cr", "4d", 0, 0.2345, 0.2592], ["Al", "4c", 0.2421, 0, 0.6712], ["Al", "4e", 0.5, 0.2447, 0.0788]], "relaxed_in": "r²SCAN", "starting_structure": "a calculated one, made by putting other elements into a structure from the Materials Project or the Crystallography Open Database and relaxing it with the learned potential PET-OMat"}, "ground_state": {"method": "r²SCAN", "program": "dft", "energy_above_hull_meV_per_atom": 68, "magnetic_order": "antiferromagnetic"}, "notes_on_the_results": {"notes": ["By Löwdin's projections, Al1's p orbital along the axis of Vzz holds 0.88 electrons, and the two across it 0.83 each on average; Al2's p orbital along the axis of Vzz holds 0.92 electrons, and the two across it 0.81 each on average. These counts move charge from anions to cations, so they compare only between sites with like neighbours, and to about 0.03 electron. In our tests an imbalance of under 0.2 electron followed the gradient poorly.", "At Ta1, Ta2, Cr1, Cr2 and Cr3, a coarser mesh of k-points may change the gradient by up to a quarter, or by 0.04 × 10²¹ V/m² where it is small.", "The gradients are those of the magnetic state, whose order, uneven filling of the orbitals or slight distortion can give a site a gradient or an asymmetry that the structure's symmetry forbids. Where it makes a site's atoms differ, the largest is given. Vzz runs from −2.13 to −1.90 at Al2 and from +2.84 to +3.03 at Cr3. An NQR line leaves out the hyperfine field of that order, which would split it."]}, "run_times": {"this_property": ["r²SCAN single point with electric field gradients, 2 runs (24 atoms, spin-polarised): 2.5 min (250 k-points) and 5.6 min (588 k-points) on 16 vCPUs (AMD EPYC).", "r²SCAN single point (24 atoms, 240 k-points, spin-polarised): 3.7 min on 16 vCPUs (AMD EPYC).", "Together these used 3.1 vCPU-hours."]}}